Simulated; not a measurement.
{"fragment": "SiH2Cl2", "formula": "SiH2Cl2", "face": "HfSi(210)", "about": "Part of a network of reactions for the thermal atomic layer deposition of HfSi on itself. The slab was cut from the crystal at rev-vdW-DF2's lattice (a = 6.878, b = 3.778, c = 5.234 Å), and is 6.0 Å thick, with its lowest 42% of atoms held and Si outermost. In rev-vdW-DF2 it had the lowest surface energy of 39 endings of 9 low-index faces that aren't polar, each in its smallest cell, at chemical potentials midway between those of the film's equilibria with its two neighbouring solids. In rev-vdW-DF2's tests of this slab with Cl, CO and an adatom, a finer k-mesh than the energies' moved an energy of adsorption by up to 0.004 eV (0.2%), a wider cell (where the site was the same) by 0.009 eV (0.5%), and more held layers by 0.07 eV (4.1%), where the percentages are of those energies' mean size.", "method": "Plane-wave PAW DFT. rev-vdW-DF2 made the structures and vibrations, from starts that learned potentials proposed, and r²SCAN+rVV10, optB88-vdW and RPBE are single points on those structures. optB88-vdW is close kin to rev-vdW-DF2, so their agreement shows little, and RPBE has no dispersion, so it binds large fragments too weakly. A star marks what is adsorbed. Each fragment is alone in its cell on a clean face, where a film that grows is crowded and rough. Energies are electronic, with no zero-point energy unless they say so. The slab is Hf24Si24, with its lowest 20 atoms held, in a cell of 1.07 nm² by 22.5 Å, with a dipole correction. Its k-mesh is 2×2 shifted for structures and 3×3 for energies, which are extrapolated from a Gaussian smearing of 0.2 eV. Each energy had a search for lower electronic states. rev-vdW-DF2's also tested for a magnet, and the other methods have spin only where it found one. Free molecules and solids were relaxed in rev-vdW-DF2 too, in cells and meshes of their own, and each method has one cutoff for them and the slab. Atoms count as bonded within 1.22 times the sum of their covalent radii plus 0.1 Å, and hollows of different stacking aren't told apart. Wavenumbers are with the slab held still, so by the reduced mass the stretch of a bond to one of its atoms is too low, by up to about half where that atom is much the lighter.", "search": "The learned potential PET-MAD relaxed 112 starts, which were made by bringing the free molecule down onto the face, and as that could put its centre on the slab, 48 more that were docked. It then tried 64 changes to the lowest. Another learned potential relaxed 144 more starts. DFT relaxed 5 of the proposed structures.", "known_errors": ["Against 9 binding energies of H, O and small molecules on Ru, Rh and Ir, derived from measurements, the mean absolute error was 0.33 eV (29% of the mean size) in rev-vdW-DF2, 0.49 (43%) in r²SCAN+rVV10, 0.33 (29%) in optB88-vdW and 0.29 (25%) in RPBE. In rev-vdW-DF2, all of them were too strong. RPBE's error is mostly that of NH₃ and two alkanes, which it binds too weakly or not at all. In rev-vdW-DF2, 7 differences between them of over 0.2 eV (0.61 on average) were 25% off, and 100% had the right sign. So rev-vdW-DF2 missed our pass mark (0.2 eV and 25%, with differences under 50% off and 85% right in sign). Trends between faces are barely tested. No measured case had a halogen, a precursor or a large ligand, or was on Mo or a compound.", "A random 75 early fragments were searched again, about three times as hard and from another seed. In rev-vdW-DF2 that found a state over 0.1 eV lower (3% of a mean formation energy) in 6 of them, by at most 0.8 eV. The larger ones among them had had about 50 to 65 starts on PET-MAD, where later ones have 112."], "first_starts_that_became_something_else_on_PET-MAD": {"SiH2Cl* + Cl*": 38, "SiHCl2* + H*": 5, "SiH2* + 2 Cl*": 1}, "adsorption_energy_eV": {"reaction": "SiH2Cl2(g) → SiH2Cl2*", "rev-vdW-DF2": -1.74, "r²SCAN+rVV10": -1.76, "optB88-vdW": -1.7, "RPBE": -0.65, "range": "1.11 eV, 76% of their mean size (0.06 eV without RPBE)", "signs": "agree"}, "formation_energy_eV": {"reaction": "2 HCl(g) + SiH4(g) → SiH2Cl2* + 2 H2(g)", "rev-vdW-DF2": -3.33, "r²SCAN+rVV10": -3.43, "optB88-vdW": -3.35, "RPBE": -2.07, "range": "1.36 eV, 45% of their mean size (0.10 eV without RPBE)", "signs": "agree"}, "desorption": {"about": "Whole, by detailed balance with an ideal gas, assuming that every collision sticks with no barrier, on 15 sites a nm². It may react sooner. The adsorbate's atoms vibrate harmonically on a rigid slab, with imaginary modes and those under 50 cm⁻¹ raised to that, which understates the entropy of what is loosely bound.", "°C": [200, 300, 400], "rev-vdW-DF2_zero_point_change_on_adsorbing_eV": -0.02, "free_energy_of_adsorption_at_10_Pa_eV": {"rev-vdW-DF2": [-0.48, -0.23, 0.03], "r²SCAN+rVV10": [-0.5, -0.24, 0.01], "optB88-vdW": [-0.44, -0.18, 0.07], "RPBE": [0.61, 0.87, 1.12]}, "log10_rate_constant_per_s": {"rev-vdW-DF2": [-1.2, 1.9, 4.0], "r²SCAN+rVV10": [-1.4, 1.7, 3.9], "optB88-vdW": [-0.8, 2.2, 4.3], "RPBE": [10.4, 11.5, 12.2], "range": [11.8, 9.8, 8.3], "range_without_RPBE": [0.6, 0.5, 0.4]}}, "in_rev-vdW-DF2": {"bonded": "Cl to 1 Hf (×2); Si to 2 Hf; H to 1 Hf", "bonds_to_the_slab_Å": {"Cl1–Hf(s)": [2.54], "Si2–Hf(s)": [2.62, 3.0], "H3–Hf(s)": [1.96], "Cl5–Hf(s)": [2.82]}, "own_bonds_Å": {"Cl1–Si2": 2.41, "Si2–H3": 1.66, "Si2–H4": 1.49, "Si2–Cl5": 2.25}, "bader_charge_e": -1.01, "bader_charges_e": {"Cl1": -0.66, "Si2": 1.59, "H3": -0.6, "H4": -0.62, "Cl5": -0.72}, "work_function_eV": {"clean": 4.4, "with_it": 4.65}, "d_band_centre_of_the_bonded_atoms_when_clean_eV": 1.4, "largest_move_of_a_slab_atom_Å": 0.21, "wavenumbers_cm-1": "59 80 101 121 139 195 256 289 320 559 667 779 1244 1427 2160", "poses_and_their_eV_above_it_on_the_structures_mesh": [["Cl to 1 Hf (×2); Si to 2 Hf; H to 1 Hf", 0.0], ["Cl to 1 Hf (×2); Si to 2 Hf; H to 1 Hf", 0.04], ["Cl to 1 Hf; Si to 2 Hf; H to 1 Hf (×2)", 0.13], ["Si to 2 Hf; H to 1 Hf (×2); Cl to 1 Hf", 0.2], ["Si to 2 Hf and 1 Si; H to 1 Hf; Cl to 1 Hf", 0.27]], "structure_Å": "Cl1 0.00 0.00 2.23; Si2 2.25 -0.62 1.61; H3 3.78 -0.80 1.02; H4 2.70 0.03 2.87; Cl5 2.16 -2.77 2.26; Hf(s) 0.21 0.57 -0.24; Hf(s) 3.16 -0.73 -0.84; Hf(s) 2.53 -3.98 -0.26"}, "run_times": ["a search for a fragment's poses with the learned potential PET-MAD (53 atoms): 440 s on 16 vCPUs (AMD EPYC).", "relaxations with a learned potential, and not DFT (53 atoms): 24 s on one shared H100.", "rev-vdW-DF2 relaxation of a slab, 6 runs (48 to 53 atoms): 69 to 219 s each on 16 vCPUs (Intel Xeon).", "rev-vdW-DF2 single point on a slab, with a search for lower electronic states, 3 runs (48 to 53 atoms): 25 to 248 s each on 16 vCPUs (AMD EPYC, Intel Xeon).", "r²SCAN+rVV10 single point on a slab, with a search for lower electronic states, 2 runs (48 to 53 atoms): 90 to 154 s each on 16 vCPUs (AMD EPYC).", "optB88-vdW single point on a slab, with a search for lower electronic states, 2 runs (48 to 53 atoms): 32 to 50 s each on 16 vCPUs (AMD EPYC).", "RPBE single point on a slab, with a search for lower electronic states, 2 runs (48 to 53 atoms): 24 to 56 s each on 16 vCPUs (AMD EPYC, Intel Xeon).", "rev-vdW-DF2 force constants of an adsorbate by finite differences in the DFT code (53 atoms): 427 s on 16 vCPUs (AMD EPYC)."]}